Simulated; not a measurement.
{"material": "amorphous SiO₂/largely crystalline HfO₂ with an oxide layer of 75% Ce and 25% Ac", "family": "dipole layers between amorphous silica and largely crystalline hafnia", "design": {"dopant": "Ac", "codopant": "Ce", "share": 75}, "added_cations_1e14_per_cm2": {"Ac": 1.81, "Ce": 5.44}, "method": "Learned potentials made this structure. NEP89 quenched the two films, and PET-MAD relaxed them, and then, with every mass set to 25 u, melted the middle of the stack at 5000 K, held it at 3200 K for 4.5 ps, cooled it to 1400 K in 9 ps and then to 100 K, and relaxed it. r²SCAN at 500 eV (PAW, Γ point, dipole correction) then relaxed it for up to 12 steps, towards 0.12 eV/Å. Atoms tagged 0 stayed where the potentials put them, and those tagged 2 moved as one body. The undoped stacks' and crystalline oxides' values were calculated beforehand in the DFT code, with the same PAW files. A threshold shift is the vacuum step of a blank, which is the same stack with a layer of HfO₂, less this stack's.", "check_against_measurements": "This method missed its check: for six elements, differences between mean shifts were 0.32 V off, where 0.25 was allowed and predicting no change gives 0.44. That supports a large change's direction, and not its size. The other quantities are unchecked. No measured shift was compared for Ac. No measured shift was compared for Ce.", "limits": "There is no silicon channel, gate metal or fixed charge, and the layer was put at the interface by hand. The potentials have no explicit long-range electrostatics. PET-MAD's energies favour large dipoles more than r²SCAN's do, so it probably exaggerates differences between layers. The slab's free faces can set its gap. The melt's height is fixed by an assumed volume for each oxide, which the added thickness mostly repeats.", "note": "This is one small glass. Its step scatters from glass to glass by 0.6 to 1.2 V, depending on the layer, so only the mean of many is a prediction. A state's shares are as the DFT code divides it among the atoms, and another division would give other shares.", "zero_of_the_shifts": "The blank only adds HfO₂ to HfO₂, which should shift nothing, yet its vacuum step lies 0.26 ± 0.05 V from that of the stack with no layer, for an unknown cause. So the zero of these shifts is unsure by about that much, and those from the blank were mostly more negative than the measured ones.", "threshold_shift_of_all_cells_V": {"mean": -0.595, "standard_error": 0.069, "cells": 121, "mean_from_the_stack_with_no_layer": -0.328}, "r2SCAN": {"vacuum_step_hafnia_less_silica_eV": -1.511, "slab_gap_eV": 1.595, "highest_filled_state_shares": {"O": 0.95, "Si": 0.0, "Hf": 0.04, "Ce": 0.01, "Ac": 0.0}, "lowest_empty_state_shares": {"O": 0.03, "Si": 0.0, "Hf": 0.0, "Ce": 0.97, "Ac": 0.0}, "threshold_shift_V": -0.433, "largest_force_left_eV_per_angstrom": 0.094, "dopants": {"Ac": {"effective_coordination_number": 5.06, "oxygen_bond_angstrom": 2.534, "share_of_its_oxygens_on_Si": 0.1, "share_of_its_oxygens_on_Hf": 0.8}, "Ce": {"effective_coordination_number": 4.43, "oxygen_bond_angstrom": 2.189, "share_of_its_oxygens_on_Si": 0.52, "share_of_its_oxygens_on_Hf": 0.39}}, "Si_O_Si_bridges": 40, "oxygens_on_one_Si": 16, "O_O_bonds": 0}, "structure_from_the_learned_potentials": {"cell_angstrom": [10.5, 10.5, 30.0], "elements": "O O O O O Si Si O Si Si Si Si O O O O O O Si O O O Si O Si Si O Si Si O O O O O O Si O O O O Si O O O O Si Si Si O O O Si Si Si O O O O O O O Si O O O Si O O Si Si O O Hf Hf O Hf Hf O Hf O O O O O Hf O O O O Hf O O Hf Hf Hf Hf Hf O Hf O O Hf Hf O O O O O O O O Hf O O Hf O Hf O O O O O Hf O O Hf O O O O O Hf O O O O Hf O Hf O O O Hf O O O Ce O Ce Ce O O O Ce Ce Ac O O O Ac O Ce O O O O O", "tags": "11100010101011010011110001001100010111001110101101010011110111000111000021212112221112111112212111112221211122222222222121111112212221112112122211111111111111111111111", "positions_angstrom": [[6.861, 0.602, 12.782], [1.663, 8.344, 10.491], [10.101, 7.42, 13.625], [3.056, 2.138, 5.477], [9.836, 2.84, 7.77], [6.588, 8.017, 8.727], [1.091, 3.944, 14.541], [6.633, 6.939, 7.523], [2.959, 8.274, 9.58], [5.746, 5.693, 7.035], [10.012, 3.281, 12.194], [9.728, 3.36, 6.216], [9.716, 9.06, 10.373], [9.012, 6.051, 17.216], [7.892, 8.933, 8.572], [0.955, 2.474, 12.077], [4.562, 0.267, 6.644], [6.863, 2.815, 7.71], [6.637, 6.644, 11.608], [1.848, 3.693, 9.908], [9.968, 4.282, 10.894], [6.589, 7.199, 10.112], [1.737, 2.535, 6.311], [1.404, 1.349, 7.387], [3.181, 6.99, 6.89], [0.786, 4.912, 10.155], [0.522, 5.616, 8.719], [4.098, 9.515, 7.511], [8.519, 7.21, 13.822], [3.807, 4.986, 11.584], [2.936, 9.624, 8.663], [5.341, 8.984, 8.4], [10.031, 4.957, 6.341], [10.198, 3.95, 13.645], [1.696, 6.51, 6.489], [1.727, 2.249, 10.637], [4.166, 8.219, 10.659], [2.997, 7.251, 12.881], [3.284, 7.019, 8.525], [5.412, 4.876, 8.396], [4.98, 7.329, 17.69], [0.599, 1.406, 9.854], [5.584, 7.394, 12.6], [1.871, 3.975, 7.079], [8.705, 2.372, 12.142], [6.883, 3.196, 6.115], [2.602, 5.713, 12.398], [5.117, 3.964, 11.53], [3.531, 8.483, 6.388], [1.019, 8.216, 15.896], [0.426, 2.668, 5.355], [4.216, 8.206, 12.257], [5.512, 3.273, 8.51], [0.095, 1.511, 8.342], [6.372, 5.039, 11.749], [8.057, 7.018, 12.266], [1.403, 5.881, 11.306], [6.93, 3.226, 15.695], [6.562, 4.777, 5.986], [0.925, 5.585, 18.258], [8.028, 0.454, 10.464], [8.794, 9.962, 9.419], [9.449, 0.382, 8.245], [4.343, 6.039, 6.31], [8.344, 2.953, 5.508], [8.272, 0.795, 12.044], [5.375, 3.116, 10.144], [4.148, 0.794, 15.046], [0.892, 5.282, 7.181], [4.426, 1.811, 6.268], [4.299, 2.592, 7.691], [5.72, 2.302, 5.42], [7.494, 1.715, 24.215], [0.766, 5.361, 20.247], [2.242, 0.572, 24.634], [0.23, 7.367, 17.527], [3.994, 1.722, 24.214], [5.598, 9.228, 20.918], [7.439, 1.897, 17.194], [2.238, 5.825, 24.642], [0.491, 2.975, 22.636], [9.242, 8.265, 24.584], [7.629, 0.742, 18.923], [5.117, 8.555, 15.185], [3.997, 3.087, 20.374], [5.746, 0.571, 24.638], [3.057, 1.502, 11.052], [4.177, 9.646, 12.948], [5.182, 1.481, 20.385], [5.751, 10.496, 19.303], [3.582, 7.548, 16.934], [0.489, 5.5, 22.828], [3.989, 6.975, 24.212], [0.506, 8.77, 20.493], [9.242, 9.633, 23.105], [6.194, 4.933, 19.032], [8.367, 7.027, 20.971], [7.177, 6.604, 19.613], [7.653, 7.44, 16.583], [9.104, 9.144, 21.064], [9.239, 5.823, 24.645], [0.491, 1.718, 24.215], [5.743, 9.636, 23.109], [2.047, 0.344, 16.867], [5.741, 5.827, 24.642], [2.338, 9.635, 20.988], [2.796, 2.003, 19.022], [2.314, 4.248, 20.971], [7.494, 0.25, 22.817], [5.741, 3.014, 24.589], [9.242, 3.01, 24.598], [2.241, 9.639, 23.106], [2.238, 8.266, 24.578], [0.49, 8.226, 22.625], [7.492, 6.972, 24.214], [0.49, 0.253, 22.819], [9.241, 4.382, 23.123], [7.501, 2.973, 22.636], [5.738, 8.268, 24.584], [9.432, 10.435, 12.82], [3.992, 8.227, 22.626], [1.608, 10.116, 13.802], [9.873, 4.172, 17.547], [1.99, 7.064, 20.634], [0.329, 0.321, 19.762], [2.118, 0.138, 18.842], [0.648, 4.386, 16.004], [7.496, 8.222, 22.628], [3.99, 5.5, 22.829], [7.695, 3.697, 18.441], [3.995, 0.253, 22.822], [5.741, 4.388, 23.12], [2.243, 3.013, 24.589], [1.237, 8.725, 18.583], [10.439, 3.578, 19.369], [9.298, 5.174, 21.115], [0.49, 6.974, 24.211], [5.435, 1.238, 17.512], [3.779, 8.151, 20.5], [9.24, 0.566, 24.636], [5.958, 6.082, 17.077], [7.493, 5.499, 22.828], [2.238, 4.386, 23.118], [3.993, 2.975, 22.632], [2.116, 4.951, 13.725], [3.894, 9.569, 18.96], [3.64, 2.352, 16.852], [7.983, 8.506, 14.722], [2.973, 8.963, 15.439], [3.084, 1.281, 13.252], [5.639, 4.338, 20.889], [4.197, 3.974, 15.661], [4.622, 6.794, 19.203], [0.364, 8.802, 12.088], [5.907, 4.554, 14.711], [9.156, 1.876, 20.345], [1.862, 2.509, 14.703], [9.481, 2.203, 17.051], [9.993, 7.151, 19.74], [10.121, 10.442, 15.599], [9.144, 8.637, 17.17], [6.171, 10.145, 14.516], [7.761, 6.111, 14.783], [7.748, 0.499, 15.796], [6.164, 8.5, 17.688], [4.561, 3.841, 18.55], [5.005, 3.108, 12.893]]}, "structure_after_r2SCAN": {"cell_angstrom": [10.5, 10.5, 30.0], "elements": "O O O O O Si Si O Si Si Si Si O O O O O O Si O O O Si O Si Si O Si Si O O O O O O Si O O O O Si O O O O Si Si Si O O O Si Si Si O O O O O O O Si O O O Si O O Si Si O O Hf Hf O Hf Hf O Hf O O O O O Hf O O O O Hf O O Hf Hf Hf Hf Hf O Hf O O Hf Hf O O O O O O O O Hf O O Hf O Hf O O O O O Hf O O Hf O O O O O Hf O O O O Hf O Hf O O O Hf O O O Ce O Ce Ce O O O Ce Ce Ac O O O Ac O Ce O O O O O", "tags": "11100010101011010011110001001100010111001110101101010011110111000111000021212112221112111112212111112221211122222222222121111112212221112112122211111111111111111111111", "positions_angstrom": [[6.878, 0.581, 12.762], [1.723, 8.311, 10.522], [10.225, 7.286, 13.58], [3.056, 2.138, 5.477], [9.836, 2.84, 7.77], [6.588, 8.017, 8.727], [1.226, 3.817, 14.469], [6.633, 6.939, 7.523], [2.995, 8.273, 9.583], [5.746, 5.693, 7.035], [10.076, 3.233, 12.178], [9.728, 3.36, 6.216], [9.786, 9.048, 10.323], [9.359, 5.878, 17.136], [7.892, 8.933, 8.572], [1.007, 2.416, 12.049], [4.562, 0.267, 6.644], [6.863, 2.815, 7.71], [6.729, 6.607, 11.578], [1.894, 3.659, 9.887], [10.026, 4.252, 10.895], [6.623, 7.202, 10.108], [1.737, 2.535, 6.311], [1.404, 1.349, 7.387], [3.181, 6.99, 6.89], [0.833, 4.879, 10.134], [0.522, 5.616, 8.719], [4.098, 9.515, 7.511], [8.646, 7.072, 13.784], [3.926, 4.976, 11.509], [2.936, 9.624, 8.663], [5.341, 8.984, 8.4], [10.031, 4.957, 6.341], [10.285, 3.876, 13.641], [1.696, 6.51, 6.489], [1.776, 2.212, 10.613], [4.212, 8.23, 10.661], [3.097, 7.151, 12.878], [3.284, 7.019, 8.525], [5.412, 4.876, 8.396], [5.311, 7.1, 17.624], [0.624, 1.391, 9.843], [5.657, 7.303, 12.581], [1.871, 3.975, 7.079], [8.759, 2.331, 12.143], [6.883, 3.196, 6.115], [2.694, 5.64, 12.331], [5.227, 3.959, 11.5], [3.531, 8.483, 6.388], [1.331, 8.0, 15.778], [0.426, 2.668, 5.355], [4.294, 8.13, 12.254], [5.512, 3.273, 8.51], [0.095, 1.511, 8.342], [6.509, 4.999, 11.668], [8.148, 6.994, 12.23], [1.489, 5.844, 11.265], [6.598, 2.877, 15.868], [6.562, 4.777, 5.986], [1.284, 5.387, 18.198], [8.062, 0.416, 10.468], [8.82, 9.939, 9.408], [9.449, 0.382, 8.245], [4.343, 6.039, 6.31], [8.344, 2.953, 5.508], [8.304, 0.759, 12.04], [5.425, 3.078, 10.135], [4.438, 0.823, 14.954], [0.892, 5.282, 7.181], [4.426, 1.811, 6.268], [4.299, 2.592, 7.691], [5.72, 2.302, 5.42], [7.931, 1.456, 24.144], [1.184, 5.11, 20.172], [2.678, 0.313, 24.563], [0.578, 7.164, 17.443], [4.43, 1.463, 24.144], [6.045, 8.944, 20.848], [7.749, 1.764, 17.207], [2.675, 5.566, 24.571], [0.928, 2.716, 22.565], [9.678, 8.006, 24.513], [8.002, 0.61, 18.89], [5.345, 8.517, 15.204], [4.42, 2.822, 20.303], [6.183, 0.312, 24.567], [3.106, 1.457, 11.026], [4.264, 9.532, 13.011], [5.523, 1.178, 20.301], [6.178, 10.2, 19.238], [3.911, 7.264, 16.87], [0.925, 5.242, 22.757], [4.426, 6.716, 24.141], [0.948, 8.53, 20.403], [9.678, 9.374, 23.034], [6.576, 4.766, 18.979], [8.804, 6.798, 20.903], [7.617, 6.404, 19.531], [8.005, 7.274, 16.564], [9.551, 8.935, 20.992], [9.676, 5.564, 24.574], [0.927, 1.459, 24.144], [6.179, 9.377, 23.038], [2.473, 0.098, 16.771], [6.178, 5.568, 24.57], [2.782, 9.384, 20.918], [3.241, 1.774, 18.899], [2.746, 3.986, 20.89], [7.93, -0.009, 22.746], [6.177, 2.755, 24.518], [9.679, 2.751, 24.526], [2.677, 9.38, 23.035], [2.675, 8.007, 24.507], [0.927, 7.968, 22.554], [7.928, 6.713, 24.143], [0.927, -0.006, 22.748], [9.678, 4.123, 23.052], [7.937, 2.714, 22.565], [6.174, 8.009, 24.513], [9.44, 10.369, 12.812], [4.429, 7.968, 22.555], [1.702, 10.043, 13.669], [10.199, 4.003, 17.52], [2.417, 6.819, 20.556], [0.812, 0.064, 19.676], [2.587, -0.11, 18.744], [0.887, 4.324, 15.929], [7.933, 7.963, 22.557], [4.427, 5.241, 22.758], [8.083, 3.59, 18.295], [4.431, -0.006, 22.751], [6.178, 4.129, 23.049], [2.68, 2.754, 24.518], [1.662, 8.483, 18.479], [10.841, 3.335, 19.3], [9.729, 4.951, 21.048], [0.926, 6.715, 24.14], [5.804, 0.823, 17.425], [4.195, 7.887, 20.455], [9.677, 0.308, 24.564], [6.292, 5.873, 16.999], [7.93, 5.24, 22.757], [2.675, 4.127, 23.047], [4.43, 2.716, 22.562], [2.255, 4.767, 13.6], [4.315, 9.277, 18.893], [4.191, 2.181, 16.789], [8.133, 8.34, 14.726], [3.244, 8.762, 15.439], [3.181, 1.143, 13.208], [6.042, 4.105, 20.81], [4.248, 4.011, 15.598], [5.027, 6.524, 19.14], [0.385, 8.759, 12.081], [5.987, 4.444, 14.731], [9.665, 1.579, 20.374], [1.896, 2.33, 14.61], [9.772, 2.09, 16.899], [10.409, 6.927, 19.67], [10.448, 10.409, 15.563], [9.502, 8.466, 17.12], [6.425, 10.152, 14.598], [7.943, 5.912, 14.711], [8.078, 0.424, 15.75], [6.5, 8.274, 17.656], [5.04, 3.549, 18.456], [5.133, 3.147, 12.891]]}, "run_times": ["melt and quench of 2 cells with the learned potential PET-MAD, 64 runs (167 atoms): 2,176 to 5,663 s each on 4 vCPUs (AMD EPYC, Intel Xeon).", "r²SCAN relaxation, 126 runs (167 atoms): 623 to 8,731 s each on 16 vCPUs (AMD EPYC, Intel Xeon).", "HSE06 single point, 4 runs (167 atoms): 1,169 to 1,828 s each on 16 vCPUs (AMD EPYC, Intel Xeon).", "r²SCAN relaxation, with no result as it passed its time limit: 21,604 s on 16 vCPUs (Intel Xeon)."]}